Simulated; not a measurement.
{"formula": "LaGe5", "space_group": "Immm", "property": "surface energy and work function", "of": {"face": "(1 0 3)", "termination": "LaGe5, with LaGe5 at 2.57 Å beneath it as cut"}, "method": {"name": "r²SCAN on a slab", "program": "dft", "known_error": "In our r²SCAN tests, work functions were 0.2 eV too low on average and up to 0.7 (37 faces of 16 crystals), and five elements' mean surface energies within 21% of measurement; compounds' are untested."}, "notes": ["The surface stress is rough: in our test on one face of a metal, it went from 0.8 to 1.9 N/m with the mesh and the thickness.", "The cut breaks 16.2 La–Ge (3.27 to 3.53 Å), 12.1 Ge–Ge (2.61 to 2.93 Å) and 2.0 La–La (3.98 Å) bonds per nm², for the two new faces together.", "The slab is bare and stoichiometric. A learned potential (PET-OMat) chose its cut and starting positions, from which r²SCAN relaxed it. A reconstruction may have been missed, and no other thickness was tried."], "values": {"surface_energy_J_per_m2": 0.56, "work_function_eV": 4.0, "tensile_surface_stress_averaged_over_directions_N_per_m": 1.1, "outer_atoms_move_out_from_slab_middle_A": {"Ge": {"least": -0.07, "greatest": 0.18}, "La": -0.16}}, "structure": {"cell": {"a": 3.981, "b": 6.33, "c": 10.085}, "sites": [["La", "2a", 0, 0, 0], ["Ge", "2d", 0.5, 0, 0.5], ["Ge", "8l", 0, 0.1979, 0.3268]], "relaxed_in": "r²SCAN", "starting_structure": "a calculated one from the Materials Project", "slab": {"atoms": 30, "thickness_A": 12.8, "surface_cell": {"a": 6.33, "b": 8.43, "gamma": 112.0}}}, "ground_state": {"method": "r²SCAN", "program": "dft", "energy_above_hull_meV_per_atom": 117, "magnetic_order": "none"}, "run_times": {"this_property": ["The learned potential PET-OMat, first guess at the structure, which DFT may not use (6 atoms): 13 s on 4 vCPUs (AMD EPYC).", "The learned potential PET-OMat, screening and relaxations of candidate slabs, 3 runs (at most 112 atoms): from 33 s (1 face) to 3.8 min (13 faces) on 16 vCPUs, summing to 5.0 min.", "r²SCAN relaxation in a fixed cell, 5 runs (cell with vacuum): from 18 s (18 atoms, 60 k-points, 5 steps) to 93 s (36 atoms, 30 k-points, 8 steps) on 16 vCPUs (AMD EPYC), summing to 5.2 min.", "r²SCAN single point, 10 runs: from 13 s (6 atoms, 2,106 k-points) to 86 s (36 atoms, 63 k-points, cell with vacuum) on 16 vCPUs (AMD EPYC), summing to 6.8 min.", "Together these used 4.5 vCPU-hours.", "These runs were for 5 cuts of its faces together."]}}